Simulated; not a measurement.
{"formula": "Sr2WO5", "space_group": "C2/c", "property": "orbital make-up of the electronic states", "method": {"name": "r²SCAN, with Löwdin's projections of the states", "program": "our DFT code", "known_error": "In our tests on 61 crystals, our DFT code and VASP agreed within 0.05 eV on a centre and 1 point on a share nine times in ten, but another choice of orbitals often changes a share by 10 to 60% of itself, and typically moves a centre by 0.1 eV, or by 0.3 for an early metal's d and 0.7 for a metal's p."}, "notes": ["Our DFT code projects the states on free atoms' orbitals, made orthogonal by Löwdin's method, and our own script averages over energy, so counts and shares are approximate.", "A shell's centre is the mean energy of the middle 80% of its filled states, over all its element's atoms, and its marks are the means around their 10% and 90% points. Its count includes its share of the bonds, so a formally empty shell has one too.", "What a shell has below the lowest energy that is counted, as in the 2s bands of N, O and F, is left out, so its count can be short.", "Energies are from the valence-band top, and states are counted down to −12 eV. A shell may have gaps between its marks, so its centre is a mean and needn't be a level. Weight in a distant band can pull a mark far out, and the centre too.", "The shares of the highest filled and the lowest empty state are means over any states that are degenerate with them. Those within 0.3 eV can differ, since a flatter band nearby can outweigh that state.", "The rest of the states lies in shells that aren't named, such as most elements' outer s, or in no orbital, as between the atoms. Most metals' empty p shells aren't projected on, so their neighbours' counts and shares take in part of that weight.", "The empty d shell of Sr is projected on for the shares, and not for the counts.", "The d shell of Sr is wide enough to take in part of the neighbours' states, so its weight in the filled states can be too high.", "These states are calculated without spin–orbit coupling, which would split W 5d.", "The remaining notes are on the crystal's structure and ground state.", "The gap in r²SCAN is typically 20 to 30% too narrow, by our tests."], "caution": "The crystal's structure or ground state is in some doubt; see the notes after the results.", "structure": {"cell": {"a": 11.365, "b": 5.675, "c": 7.717, "beta": 109.68}, "sites": [["Sr", "8f", 0.172, 0.474, 0.3356], ["W", "4a", 0, 0, 0], ["O", "4e", 0, 0.0697, 0.25], ["O", "8f", 0.1267, 0.2361, 0.5881], ["O", "8f", 0.129, 0.2256, 0.0394]], "relaxed_in": "r²SCAN", "starting_structure": "a calculated one from the Alexandria database"}, "values": {"filled_shells": {"W 5d": {"electrons_per_atom": 3.0, "centre_eV": -4.11, "lower_mark_eV": -5.2, "upper_mark_eV": -2.9}, "O 2p": {"electrons_per_atom": 5.0, "centre_eV": -2.07, "lower_mark_eV": -4.4, "upper_mark_eV": -0.5}}, "shares_within_0.3_eV_of_the_valence_band_top_percent": {"O 2p": 96, "Sr 4d": 2, "the rest": 2}, "shares_within_0.3_eV_of_the_conduction_band_bottom_percent": {"W 5d": 68, "O 2p": 25, "Sr 4d": 6, "the rest": 1}, "shares_of_the_highest_filled_state_percent": {"O 2p": 97, "Sr 4d": 1, "the rest": 1}, "shares_of_the_lowest_empty_state_percent": {"W 5d": 70, "O 2p": 20, "Sr 4d": 9, "the rest": 1}}, "ground_state": {"method": "r²SCAN", "program": "our DFT code", "energy_above_hull_meV_per_atom": 64, "magnetic_order": "none"}, "notes_on_the_results": {"notes": ["The remaining notes are on the crystal's structure and ground state.", "The crystal lies 64 meV per atom above another structure of this formula, one from our own calculations in space group C2/m.", "Another structure of this formula, one from the Materials Project in space group Pnma, lies 51 meV per atom below the crystal."]}, "run_times": {"this_property": ["Our DFT code, r²SCAN single point with density of states, 2 runs (16 atoms, 100 k-points, 968-point k-mesh for the density of states): 23 to 27 s each on 16 vCPUs (AMD EPYC).", "Of these, the runs added for the analysis of the shells (methods run: r²SCAN) used 7.2 vCPU-minutes.", "Of these, the runs added for the analysis of the band edges (methods run: r²SCAN) used 6.1 vCPU-minutes.", "A calculation may also rest on runs that weren't added for it."]}}